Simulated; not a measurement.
{"formula": "Cs2ZnTiS4", "space_group": "Fddd", "property": "orbital make-up of the electronic states", "method": {"name": "r²SCAN+rVV10, with Löwdin's projections of the states", "program": "our DFT code", "known_error": "In our tests on 61 crystals, our DFT code and VASP agreed within 0.05 eV on a centre and 1 point on a share nine times in ten, but another choice of orbitals often changes a share by 10 to 60% of itself, and typically moves a centre by 0.1 eV, or by 0.3 for an early metal's d and 0.7 for a metal's p."}, "notes": ["Our DFT code projects the states on free atoms' orbitals, made orthogonal by Löwdin's method, and our own script averages over energy, so counts and shares are approximate.", "A shell's centre is the mean energy of the middle 80% of its filled states, over all its element's atoms, and its marks are the means around their 10% and 90% points. Its count includes its share of the bonds, so a formally empty shell has one too.", "In our tests against measurement (in arXiv:1505.05245 and arXiv:2007.11150), r²SCAN put the d states of Zn and Cd 1.6 to 3.2 eV too high.", "Energies are from the valence-band top, and states are counted down to −17 eV. A shell may have gaps between its marks, so its centre is a mean and needn't be a level. Weight in a distant band can pull a mark far out, and the centre too.", "The shares of the highest filled and the lowest empty state are means over any states that are degenerate with them. Those within 0.3 eV can differ, since a flatter band nearby can outweigh that state.", "The rest of the states lies in shells that aren't named, such as most elements' outer s, or in no orbital, as between the atoms. Most metals' empty p shells aren't projected on, so their neighbours' counts and shares take in part of that weight.", "The empty d shell of Cs isn't projected on, so the other atoms' shares take in part of that weight.", "These states are calculated without spin–orbit coupling, which would split Cs 5p.", "The remaining notes are on the crystal's structure and ground state.", "The gap in r²SCAN+rVV10 is typically 20 to 30% too narrow, by our tests."], "structure": {"origin_choice": 2, "cell": {"a": 5.713, "b": 13.824, "c": 24.591}, "sites": [["Cs", "16g", 0.125, 0.125, 0.4478], ["Zn", "8a", 0.125, 0.125, 0.125], ["Ti", "8b", 0.125, 0.125, 0.625], ["S", "32h", 0.1146, 0.2822, 0.9265]], "relaxed_in": "r²SCAN+rVV10", "starting_structure": "a calculated one from the Alexandria database"}, "values": {"filled_shells": {"Cs 5p": {"electrons_per_atom": 6.0, "centre_eV": -7.35, "lower_mark_eV": -7.5, "upper_mark_eV": -7.1}, "Zn 3d": {"electrons_per_atom": 10.0, "centre_eV": -5.88, "lower_mark_eV": -6.0, "upper_mark_eV": -5.5}, "Ti 3d": {"electrons_per_atom": 2.7, "centre_eV": null, "lower_mark_eV": null, "upper_mark_eV": -1.2}, "S 3p": {"electrons_per_atom": 4.9, "centre_eV": -1.45, "lower_mark_eV": -3.2, "upper_mark_eV": -0.3}}, "shares_within_0.3_eV_of_the_valence_band_top_percent": {"S 3p": 95, "Zn 3d": 2, "Ti 3d": 1, "the rest": 2}, "shares_within_0.3_eV_of_the_conduction_band_bottom_percent": {"Ti 3d": 78, "S 3p": 12, "Zn 3d": 1, "the rest": 10}, "shares_of_the_highest_filled_state_percent": {"S 3p": 98, "the rest": 1}, "shares_of_the_lowest_empty_state_percent": {"Ti 3d": 78, "S 3p": 8, "Zn 3d": 1, "the rest": 13}}, "ground_state": {"method": "r²SCAN+rVV10", "program": "our DFT code", "energy_above_hull_meV_per_atom": 0, "magnetic_order": "none"}, "notes_on_the_results": {"notes": ["Part of Ti 3d lies far down, among the s bands, which pull its lower mark down to −6.7 eV, and can pull its centre too, which comes out at −1.77 eV, so neither is given as a value.", "The highest energy at which Cs 5p holds most of the states is −7.14 eV, and the next band begins 1.10 eV above that."]}, "run_times": {"this_property": ["Our DFT code, r²SCAN+rVV10 single point with density of states (16 atoms, 5×5×5 k-mesh, 11×11×11 k-mesh for the density of states): 90 s on 16 vCPUs (Intel Xeon)."]}}